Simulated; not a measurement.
{"formula": "CoSnF6", "space_group": "R-3", "property": "surface energy and band edges", "of": {"face": "(1 0 -1 4)", "termination": "half a plane of F, with half a plane of F at 0.71 Å and CoSnF2 at 1.71 Å beneath it as cut"}, "method": {"name": "r²SCAN+U (U = 2.3 eV on Co) on a slab", "program": "dft", "known_error": "Magnets with a gap are untested, and on ten faces of other crystals ionisation energies were on average 0.8 eV too low in r²SCAN and 0.4 eV off in HSE06, and up to 1.7 and 1.1 too low. No slab in those tests had a U."}, "notes": ["The slab was started in the crystal's magnetic order, and no other was tried at the face.", "The band edges are the crystal's own, and leave out the face's states in the gap.", "The moments are sizes, for each element's outermost atoms, however deep those lie. Each is within a sphere whose radius is about 0.4 of its atom's shortest bond, so a change in that bond at the face changes the value by that alone.", "The cut isn't flat, but goes round some atoms.", "The cut breaks 10.2 Co–F (2.04 Å) bonds per nm², for the two new faces together.", "The slab is bare and stoichiometric. A learned potential (PET-OMat) chose its cut and starting positions, from which r²SCAN+U relaxed it, with its middle held. A reconstruction may have been missed.", "The values leave out spin–orbit coupling.", "The remaining notes are on the crystal's structure and ground state.", "In our tests on five chlorides and bromides, the gap in r²SCAN with a U was up to 1.5 eV too narrow. We have tested no fluoride, whose gap may be several eV too narrow.", "r²SCAN+U can choose the wrong magnetic order, or give one to a crystal that really has none."], "caution": "Some of these results are doubtful; see the notes after them.", "values": {"surface_energy_J_per_m2": 0.74, "ionisation_energy_eV": 8.97, "electron_affinity_eV": 5.64, "gap_at_face_eV": 3.19, "filled_surface_states_above_valence_top_eV": 0.14, "tensile_surface_stress_averaged_over_directions_N_per_m": 0.5, "outer_atoms_move_out_from_slab_middle_A": {"F": 0.03}, "moment_within_spheres_of_topmost_atoms_μB": {"Co": 2.56}, "their_moment_within_spheres_in_the_crystal_μB": {"Co": 2.66}}, "structure": {"cell": {"a": 5.183, "c": 13.849}, "sites": [["Co", "3a", 0, 0, 0], ["Sn", "3b", 0, 0, 0.5], ["F", "18f", 0.0066, 0.3738, 0.2489]], "relaxed_in": "r²SCAN+U (U = 2.3 eV on Co)", "starting_structure": "a calculated one from the Materials Project", "slab": {"atoms": 96, "thickness_A": 16.4, "surface_cell": {"a": 5.18, "b": 15.12, "gamma": 90.0}}}, "ground_state": {"method": "r²SCAN+U", "program": "dft", "energy_above_hull_meV_per_atom": 0, "magnetic_order": "antiferromagnetic"}, "notes_on_the_results": {"notes": ["A calculation of the band edges in HSE06 failed.", "In the slab's middle, the orbitals that have a U started from the crystal's own filling. Near its faces they went on from a thinner slab's, which had started from that too. The free atoms were slightly shaken. Some or all of the outer Co ions ended in another filling than the crystal's. The outer ions' other fillings weren't searched, and one may lie lower."]}, "run_times": {"this_property": ["The learned potential PET-OMat, first guess at the structure, which DFT may not use (16 atoms): 9 s on 4 vCPUs (Intel Xeon).", "The learned potential PET-OMat, screening and relaxations of candidate slabs, 4 runs: from 66 s (at most 96 atoms, 1 face) to 8.7 min (at most 96 atoms, 13 faces) on 16 vCPUs, summing to 14 min.", "r²SCAN+U relaxation in a fixed cell, 9 runs (spin-polarised): from 22 s (16 atoms, 56 k-points, 5 steps) to 6.2 min (96 atoms, 8 k-points, cell with vacuum, 6 steps) on 16 vCPUs, summing to 29 min.", "r²SCAN+U single point (16 atoms, 56 k-points, spin-polarised): 24 s on 4 vCPUs (AMD EPYC).", "r²SCAN+U single point, 11 runs (spin-polarised): from 16 s (16 atoms, 72 k-points) to 5.1 min (96 atoms, 12 k-points, cell with vacuum) on 16 vCPUs (AMD EPYC), summing to 15 min.", "r²SCAN+U single point with band energies, 3 runs (spin-polarised, cell with vacuum): from 3.8 min (80 atoms, 8 k-points, bands at 22 k-points) to 6.5 min (96 atoms, 12 k-points, bands at 29 k-points) on 16 vCPUs (AMD EPYC), summing to 16 min.", "r²SCAN+U single point with band energies (16 atoms, 32 k-points, bands at 1 k-point, spin-polarised): 11 s on 4 vCPUs (AMD EPYC).", "HSE06 single point (16 atoms, 32 k-points, spin-polarised): 24 s on 16 vCPUs (AMD EPYC).", "HSE06 single point (48 atoms, 6 k-points, spin-polarised, cell with vacuum): 1.8 h on 16 vCPUs (AMD EPYC).", "HSE06 single point, unfinished, 2 runs (64 atoms, spin-polarised, cell with vacuum): 6.7 h (6 k-points) and 10 h (3 k-points) on 16 vCPUs (AMD EPYC).", "Together these used 315 vCPU-hours.", "These runs were for 3 cuts of its faces together."]}}